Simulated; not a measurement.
{"formula": "PbSeO3", "space_group": "P2_1/c", "property": "relaxed structure and formation energy", "method": {"name": "r²SCAN", "program": "dft", "known_error": "On oxides and halides in our tests, it missed measured formation enthalpies by 0.07 eV per atom and volumes by 1% on average. Its competing phases and elements may have used any of our builds. Put on one zero, their energies agreed within 0.13 meV per atom in nine of ten, but about one magnetic run in fifty ended in another state."}, "notes": ["The values with spin–orbit coupling rest on a further run, with no atom moved. All the others leave it out. In our tests on four compounds of Pb, formation energies lay 0.12 eV per atom below measured enthalpies on average without the coupling, and 0.03 below with it.", "The hull is built from a list of measured and predicted phases of these elements, in the same method. Most of those were relaxed by a learned potential and then loosely by DFT, which in a few left the potential's cell as it was.", "Without spin–orbit coupling, which lowers free atoms of Tl, Pb, Bi and Po, the cohesive energy is too high.", "A label such as Pb1 counts that element's sites, in the structure's order.", "The formation energy is relative to fcc Pb, trigonal Se and O₂ molecules.", "The gap in r²SCAN is typically 20 to 30% too narrow, by our tests.", "With spin–orbit coupling a gap in r²SCAN is usually too narrow, so it needn't be nearer the real one than the gap without."], "caution": "Some of these results are doubtful; see the notes after them.", "structure": {"cell": {"a": 9.21, "b": 8.089, "c": 8.873, "beta": 103.71}, "sites": [["Pb", "4e", 0.0011, 0.1633, 0.1756], ["Pb", "4e", 0.3981, 0.6843, 0.7727], ["Se", "4e", 0.203, 0.5071, 0.0502], ["Se", "4e", 0.3217, 0.1006, 0.9417], ["O", "4e", 0.1304, 0.6761, 0.1244], ["O", "4e", 0.1329, 0.1283, 0.8739], ["O", "4e", 0.1551, 0.5561, 0.8564], ["O", "4e", 0.3269, 0.6104, 0.4572], ["O", "4e", 0.352, 0.156, 0.13], ["O", "4e", 0.3866, 0.5544, 0.1018]], "relaxed_in": "r²SCAN", "before_relaxation": {"source": "a measured one from the Crystallography Open Database", "space_group": "P2_1/c", "cell": {"a": 9.159, "b": 8.09, "c": 8.793, "beta": 103.03}, "sites": [["Pb", "4e", 0.0045, 0.165, 0.173], ["Pb", "4e", 0.3958, 0.6753, 0.773], ["Se", "4e", 0.2047, 0.5081, 0.052], ["Se", "4e", 0.319, 0.1006, 0.9464], ["O", "4e", 0.1327, 0.6729, 0.1243], ["O", "4e", 0.1353, 0.1211, 0.8797], ["O", "4e", 0.158, 0.55, 0.8611], ["O", "4e", 0.335, 0.6106, 0.4596], ["O", "4e", 0.3359, 0.1477, 0.1423], ["O", "4e", 0.3836, 0.5509, 0.096]]}}, "values": {"formation_energy_eV_per_atom": -1.118, "energy_above_hull_meV_per_atom": 0, "cohesive_energy_eV_per_atom": 3.89, "band_gap_eV": 3.76, "gap_is_direct": false, "least_direct_gap_eV": 3.86, "density_g_per_cm3": 6.91, "volume_Å3_per_atom": 16.06, "magnetic_order": "none", "formation_energy_with_spin_orbit_eV_per_atom": -1.046, "band_gap_with_spin_orbit_eV": 3.46, "least_direct_gap_with_spin_orbit_eV": 3.56, "dimensions_of_bonding": 3, "is_polar": false, "nearest_neighbours_Å": {"Se–O": 1.69, "Pb–O": 2.38}, "neighbours": {"Pb1": "7 O at 2.38 to 3.00 Å [1 more O at 3.20 Å]", "Pb2": "8 O at 2.53 to 3.02 Å [1 more O at 3.13 Å]", "Se1 and Se2": "3 O at 1.69 to 1.72 Å [SeO₃ trigonal pyramid]", "O1": "1 Se at 1.72 Å and 3 Pb (1 at 2.38, 1 at 2.75 and 1 at 2.95 Å)", "O2 and O6": "1 Se at 1.69 to 1.71 Å and 2 Pb at 2.53 to 2.80 Å", "O3 and O4": "1 Se at 1.71 to 1.72 Å and 3 Pb at 2.53 to 3.00 Å", "O5": "1 Se at 1.69 Å and 2 Pb at 2.60 and 3.02 Å"}, "lowest_mixture_of_other_formulas": [{"formula": "PbSe2O5", "space_group": "P2_1/c", "share_of_atoms": 0.64, "formation_energy_eV_per_atom": -0.983, "structure_is_from": "the Materials Project"}, {"formula": "Pb3O2(SeO3)", "space_group": "Cmc2_1", "share_of_atoms": 0.36, "formation_energy_eV_per_atom": -1.196, "structure_is_from": "the Materials Project"}], "energy_above_that_mixture_meV_per_atom": -58}, "measured": ["Measured at an unlisted temperature: a = 9.159 Å, b = 8.090 Å, c = 8.793 Å and β = 103.03° (Lahtinen and Valkonen, Chemistry of Materials 14, 1812, 2002; COD 4002510). The relaxed volume is 1.2% larger. In the measured cell, the relaxed fractional coordinates put every atom within 0.22 Å of its measured place.", "Measured on PbSeO3 (P21/m): band gap 3.17 eV.", "Measured on PbSeO3 (monoclinic, P21/m): density 7 g/cm³ (298 K).", "Measured on PbSeO3 (molybdomenite, monoclinic, P21/m): density 7.07 g/cm³ (directly measured density).", "Measured on PbSeO3 (P21/m): formation enthalpy -532.08 kJ/mol, or -1.1029 eV/atom (single crystal, 298 K, solution calorimetry).", "Measured on PbSeO3 (monoclinic, P21/m): formation enthalpy -537.6 kJ/mol (298 K).", "Measured on PbSeO3 (P21/m): formation enthalpy -127.3 kcal/mol, or -1.104 eV/atom (298 K).", "Measured: volume 15.87 Å³/atom (diffraction)."], "notes_on_the_results": {"notes": ["DFT reaches this structure both by itself and after a learned potential has taken the relaxation's first steps. No distortion of lower symmetry was looked for, except any that an order of spins or orbitals brings, so the crystal may be unstable against one.", "Through its 7 O, Pb1 shares a face with 1 Pb, edges with 3 Pb and 2 Se, and corners with 3 Pb and 3 Se. Through its 8 O, Pb2 shares a face with 1 Pb, edges with 3 Pb and 2 Se, and corners with 3 Pb and 4 Se. Through its 3 O, Se1 shares edges with 2 Pb, and corners with 4 Pb. Through its 3 O, Se2 shares edges with 2 Pb, and corners with 3 Pb.", "Another structure of this formula, a measured one (COD 9009423) in space group P2_1/m, lies 1 meV per atom above the crystal, which counts as a tie, and has nearly the same volume.", "The relaxed crystal is itself among the listed phases, one from the Materials Project, and the Materials Project or the COD lists a sample in its space group.", "No moments survive from a start with parallel spins.", "The band gap is indirect, from a point near k = (0.33, 0, −0.33) to a point near k = (0.06, 0.45, −0.09). The least direct gap lies at a point near k = (0.06, 0.38, −0.09). Here k is in the reciprocal axes of the conventional cell.", "Its band edges weren't searched for again with spin–orbit coupling, so its gap with that may be too wide."]}, "run_times": {"relaxation_and_ground_state": ["The learned potential PET-MAD, first guess at the structure, which DFT may not use (40 atoms): 11 s on 4 vCPUs (Intel Xeon).", "r²SCAN single point, 2 runs (40 atoms, 18 k-points, spin-polarised): 14 to 17 s each on 16 vCPUs (AMD EPYC).", "r²SCAN single point (40 atoms, 12 k-points): 14 s on 4 vCPUs (AMD EPYC).", "r²SCAN relaxation, 4 runs (40 atoms): from 17 s (12 k-points, 6 steps) to 26 s (18 k-points, 10 steps) on 16 vCPUs, summing to 84 s.", "r²SCAN single point with band energies, 4 runs (40 atoms, 18 k-points): from 13 s (bands at 15 k-points) to 30 s (bands at 70 k-points) on 16 vCPUs (AMD EPYC), summing to 83 s.", "r²SCAN+SOC single point with band energies (40 atoms, 12 k-points, bands at 17 k-points): 50 s on 16 vCPUs (AMD EPYC).", "Together these used 68 vCPU-minutes."]}}